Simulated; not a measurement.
{"formula": "BaC2O4", "space_group": "P-1", "property": "electric field gradients and quadrupole couplings", "method": {"name": "r²SCAN", "program": "dft", "known_error": "In our tests on 74 crystals, 83 quadrupole couplings of various elements lay typically 10% from the measured ones, and within 25% four times in five, though small ones can be far off."}, "notes": ["The gradients are for atoms at rest. Vzz is the tensor's principal value of largest size. A coupling is the size of eQVzz/h, for the isotope's tabulated quadrupole moment Q (Stone, IAEA, INDC(NDS)-0833, 2021). A site's number counts its element's sites in the structure's order.", "The remaining notes are on the crystal's structure and ground state.", "The gap in r²SCAN is typically 20 to 30% too narrow, by our tests."], "values": {"sites": {"Ba": {"Vzz_1e21_V_per_m2": 9.48, "asymmetry": 0.43, "isotope": "137Ba", "quadrupole_coupling_size_MHz": 54.1, "highest_NQR_line_MHz": 27.9}, "C1": {"Vzz_1e21_V_per_m2": 3.81, "asymmetry": 0.24}, "C2": {"Vzz_1e21_V_per_m2": 3.86, "asymmetry": 0.24}, "O1": {"Vzz_1e21_V_per_m2": -13.5, "asymmetry": 0.43, "Vzz_axis": "at 90° to its shortest bond (to C)", "isotope": "17O", "quadrupole_coupling_size_MHz": 8.33, "highest_NQR_line_MHz": 2.42}, "O2": {"Vzz_1e21_V_per_m2": -13.2, "asymmetry": 0.39, "Vzz_axis": "at 90° to its shortest bond (to C)", "isotope": "17O", "quadrupole_coupling_size_MHz": 8.18, "highest_NQR_line_MHz": 2.39}, "O3": {"Vzz_1e21_V_per_m2": -13.6, "asymmetry": 0.4, "Vzz_axis": "at 90° to its shortest bond (to C)", "isotope": "17O", "quadrupole_coupling_size_MHz": 8.41, "highest_NQR_line_MHz": 2.45}, "O4": {"Vzz_1e21_V_per_m2": -12.8, "asymmetry": 0.45, "Vzz_axis": "at 89° to its shortest bond (to C)", "isotope": "17O", "quadrupole_coupling_size_MHz": 7.93, "highest_NQR_line_MHz": 2.3}}}, "structure": {"cell": {"a": 4.553, "b": 5.121, "c": 8.802, "alpha": 79.41, "beta": 87.14, "gamma": 84.91}, "sites": [["Ba", "2i", 0.1461, 0.0074, 0.2533], ["C", "2i", 0.3659, 0.4993, 0.56], ["C", "2i", 0.3704, 0.6008, 0.0175], ["O", "2i", 0.2027, 0.7123, 0.5522], ["O", "2i", 0.2088, 0.5332, 0.1351], ["O", "2i", 0.3373, 0.2864, 0.6535], ["O", "2i", 0.3425, 0.8214, 0.9268]], "relaxed_in": "r²SCAN", "starting_structure": "a calculated one from the Alexandria database"}, "ground_state": {"method": "r²SCAN", "program": "dft", "energy_above_hull_meV_per_atom": 77, "magnetic_order": "none"}, "notes_on_the_results": {"notes": ["By Löwdin's projections, O1's p orbital along the axis of Vzz holds 1.82 electrons, and the two across it 1.50 each on average; O2's p orbital along the axis of Vzz holds 1.81 electrons, and the two across it 1.50 each on average; O3's p orbital along the axis of Vzz holds 1.81 electrons, and the two across it 1.49 each on average. These counts move charge from anions to cations, so they compare only between sites with like neighbours, and to about 0.03 electron. In our tests such counts followed large changes of a gradient, but not always those of about 10%."]}, "run_times": {"this_property": ["r²SCAN single point with electric field gradients (14 atoms, 192 k-points): 7 s on 16 vCPUs (AMD EPYC).", "r²SCAN single point (14 atoms, 192 k-points): 10 s on 16 vCPUs (AMD EPYC).", "Together these used 4.5 vCPU-minutes."]}}